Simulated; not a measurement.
{"formula": "Ag2CdSiTe2Se2", "space_group": "Fmm2", "property": "surface energy and band edges", "of": {"face": "(1 1 3)", "terminations": ["Ag, with Se at 0.45 Å beneath it as cut", "Te, with Si at 0.51 Å beneath it as cut"]}, "method": {"name": "r²SCAN+rVV10 on a slab, with HSE06 for the band edges that are marked so", "program": "dft", "known_error": "In our tests on ten faces, ionisation energies were on average 0.4 eV off in HSE06 and 0.8 in r²SCAN, and up to 1.1 and 1.7 too low (MgO), and seven faces' affinities 0.3 and 0.4 eV off on average, and up to 0.9 and 1.2; the surface energy is untested."}, "notes": ["The cut breaks 4.5 Ag–Te (2.76 Å), 1.5 Ag–Se (2.62 Å), 1.5 Cd–Se (2.74 Å) and 1.5 Si–Te (2.51 Å) bonds per nm², for the two new faces together.", "The slab's two sides differ, so its energy and stress are their means, and any pair of numbers is in the order of the terminations.", "The slab is bare and stoichiometric. A learned potential (PET-OMat) chose its cut and starting positions, from which r²SCAN+rVV10 relaxed it, with its middle held. A reconstruction may have been missed.", "The values leave out spin–orbit coupling.", "The remaining notes are on the crystal's structure and ground state.", "r²SCAN+rVV10 puts Cu's and Ag's filled d levels too high, so such a compound's gap is typically 0.6 to 1.1 eV too narrow, and can close."], "caution": "Some of these results are doubtful; see the notes after them.", "values": {"mean_surface_energy_J_per_m2": 0.4, "ionisation_energy_eV": [5.18, 5.02], "electron_affinity_eV": [4.75, 4.6], "ionisation_energy_hse06_eV": [5.48, 5.29], "electron_affinity_hse06_eV": [4.55, 4.37], "mean_tensile_surface_stress_averaged_over_directions_N_per_m": 0.5, "outer_atoms_move_out_from_slab_middle_A": [{"Ag": -1.08}, {"Te": -0.27}]}, "structure": {"cell": {"a": 8.439, "b": 8.712, "c": 12.215}, "sites": [["Ag", "8b", 0.25, 0.25, 0], ["Cd", "4a", 0, 0, 0.2311], ["Si", "4a", 0, 0, 0.7289], ["Te", "8c", 0, 0.2275, 0.8553], ["Se", "8d", 0.2205, 0, 0.6175]], "relaxed_in": "r²SCAN+rVV10", "starting_structure": "a calculated one from the Open Quantum Materials Database", "slab": {"atoms": 48, "thickness_A": 20.3, "surface_cell": {"a": 6.06, "b": 11.29, "gamma": 104.1}}}, "ground_state": {"method": "r²SCAN+rVV10", "program": "dft", "energy_above_hull_meV_per_atom": 70, "magnetic_order": "none"}, "notes_on_the_results": {"notes": ["Relaxing moves Ag atoms by up to 1.2 Å, so the values are of a face that has rearranged, and may no longer end as it was cut.", "Another cut of this face, which the learned potential puts about as low or lower, wasn't calculated to the end or failed a check."]}, "run_times": {"this_property": ["The learned potential PET-OMat, first guess at the structure, which DFT may not use (8 atoms): 13 s on 4 vCPUs (AMD EPYC).", "The learned potential PET-OMat, screening and relaxations of candidate slabs, 4 runs (at most 128 atoms): from 61 s (1 face) to 4.8 min (13 faces) on 16 vCPUs (AMD EPYC), summing to 8.7 min.", "r²SCAN+rVV10 single point, 26 runs: from 15 s (32 atoms, 6 k-points, cell with vacuum) to 7.2 min (96 atoms, 25 k-points, cell with vacuum) on 16 vCPUs (AMD EPYC), summing to 44 min.", "r²SCAN+rVV10 single point, 5 runs: from 20 s (8 atoms, 150 k-points) to 58 s (16 atoms, 80 k-points) on 4 vCPUs (AMD EPYC), summing to 3.0 min.", "r²SCAN+rVV10 relaxation in a fixed cell, 5 runs (cell with vacuum): from 36 s (24 atoms, 9 k-points, 6 steps) to 2.6 min (48 atoms, 8 k-points, 12 steps) on 16 vCPUs (AMD EPYC), summing to 6.7 min.", "r²SCAN+rVV10 single point with band energies, 2 runs (cell with vacuum): 74 s (40 atoms, 16 k-points, bands at 16 k-points) and 2.0 min (48 atoms, 15 k-points, bands at 17 k-points) on 16 vCPUs (AMD EPYC).", "r²SCAN+rVV10 single point with band energies, 2 runs (8 atoms, bands at 1 k-point): 12 s (75 k-points) and 14 s (5×5×5 k-mesh) on 4 vCPUs (AMD EPYC).", "HSE06 single point with band energies (8 atoms, 75 k-points, bands at 2 k-points): 30 s on 16 vCPUs (AMD EPYC).", "HSE06 single point (8 atoms, 75 k-points): 1.7 min on 16 vCPUs (AMD EPYC).", "HSE06 single point, 2 runs (6 k-points, cell with vacuum): 75 s (24 atoms) and 6.0 min (32 atoms) on 16 vCPUs.", "Together these used 19 vCPU-hours.", "These runs were for 6 cuts of its faces together."]}}